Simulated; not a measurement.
{"material": "amorphous SiO₂/largely crystalline HfO₂ with an oxide layer of 50% Na and 50% Tc, at 10.9×10¹⁴ cations/cm²", "family": "thinner and thicker dipole layers between amorphous silica and largely crystalline hafnia", "design": {"dopant": "Na", "codopant": "Tc", "share": 50, "cations": 12}, "added_cations_1e14_per_cm2": {"Na": 5.44, "Tc": 5.44}, "method": "Learned potentials made this structure. NEP89 quenched the two films, and PET-MAD relaxed them, and then, with every mass set to 25 u, melted the middle of the stack at 5000 K, held it at 3200 K for 4.5 ps, cooled it to 1400 K in 9 ps and then to 100 K, and relaxed it. r²SCAN at 500 eV (PAW, Γ point, dipole correction) then relaxed it for up to 12 steps, towards 0.12 eV/Å. Atoms tagged 0 stayed where the potentials put them, and those tagged 2 moved as one body. The undoped stacks' and crystalline oxides' values were calculated beforehand in the DFT code, with the same PAW files. A threshold shift is the vacuum step of a blank, which is the same stack with a layer of HfO₂, less this stack's. In trials with Tc alone, at eight cations a cell, no chain of bonds joined the silica to the hafnia in 8 of 11 cells. The shift of such a cell is that of two separate faces with the oxide between them, and not of a bonded gate stack. The blank's layer has as many cations as this one. What HSE06 adds to the blank is taken from a blank with eight. No cell was tested for whether bonds still join the silica to the hafnia.", "check_against_measurements": "At this dose the method failed its check. With La, Al and Y, mean shifts from the blank were 0.37 V off, where predicting no shift gives 0.29, though the three came out in the measured order. From the stack with no layer, which wasn't the check's zero, they were 0.20 V off. The measured values were interpolated or scaled from other doses, and the other elements and quantities are unchecked at this one. No measured shift was compared for Na. No measured shift was compared for Tc.", "limits": "There is no silicon channel, gate metal or fixed charge, and the layer was put at the interface by hand. The potentials have no explicit long-range electrostatics. PET-MAD's energies favour large dipoles more than r²SCAN's do, so it probably exaggerates differences between layers. The slab's free faces can set its gap. The melt's height is fixed by an assumed volume for each oxide, which the added thickness mostly repeats.", "note": "This is one small glass. Its step scatters from glass to glass by 0.6 to 1.2 V, depending on the layer, so only the mean of many is a prediction. A state's shares are as the DFT code divides it among the atoms, and another division would give other shares.", "zero_of_the_shifts": "The blank only adds HfO₂ to HfO₂, which should shift nothing, yet its vacuum step lies 0.41 ± 0.05 V from that of the stack with no layer, for an unknown cause. So the zero of these shifts is unsure by about that much, and those from the blank were mostly more negative than the measured ones.", "r2SCAN": {"vacuum_step_hafnia_less_silica_eV": 0.305, "slab_gap_eV": 1.291, "highest_filled_state_shares": {"Si": 0.0, "O": 0.95, "Hf": 0.05, "Tc": 0.0, "Na": 0.0}, "lowest_empty_state_shares": {"Si": 0.01, "O": 0.5, "Hf": 0.0, "Tc": 0.48, "Na": 0.0}, "threshold_shift_V": -1.67, "largest_force_left_eV_per_angstrom": 0.242, "dopants": {"Na": {"effective_coordination_number": 4.9, "oxygen_bond_angstrom": 2.428, "share_of_its_oxygens_on_Si": 0.1, "share_of_its_oxygens_on_Hf": 0.34}, "Tc": {"effective_coordination_number": 3.95, "oxygen_bond_angstrom": 1.715, "share_of_its_oxygens_on_Si": 0.04, "share_of_its_oxygens_on_Hf": 0.21}}, "Si_O_Si_bridges": 47, "oxygens_on_one_Si": 2, "O_O_bonds": 0}, "structure_from_the_learned_potentials": {"cell_angstrom": [10.5, 10.5, 32.0], "elements": "Si O O O O Si Si O O O Si O Si O O Si Si O Si Si O O O O O O O Si O O Si O O O O O O O Si O Si Si O O Si O Si O O O O Si O O O O Si O O O Si O O Si O O Si O O Si Si Si O O O O Hf O O Hf Hf O O O O O Hf O O O O O Hf O O O Hf O O O O O O Hf O O Hf Hf Hf O O O O O Hf O O Hf Hf Hf O O Hf O O Hf O O O O Hf Hf O O Hf O Hf O Hf Hf O Hf Hf O O Tc O O O O O Na O O Tc Na O O O Tc Na Na O O O Tc O O O Tc O O O O O Na Na Tc O O", "tags": "111110100100100011010101010011010011110010011010100100100001111001011011112111211211121112121122212211112122121221111112222221212122112222122222111111111111111111111111111111111111", "positions_angstrom": [[8.449, 1.048, 13.561], [7.071, 7.39, 11.831], [2.481, 8.453, 11.12], [9.2, 7.252, 13.258], [9.259, 2.432, 13.103], [1.683, 9.349, 5.836], [9.091, 7.13, 9.443], [3.358, 4.165, 8.432], [4.925, 0.256, 5.594], [8.716, 8.643, 10.078], [9.61, 0.079, 6.021], [5.833, 0.377, 8.061], [3.242, 1.884, 11.361], [0.012, 7.313, 8.713], [5.95, 8.423, 5.265], [5.747, 9.278, 8.331], [8.279, 1.906, 9.919], [2.523, 3.266, 11.814], [7.364, 8.308, 6.109], [6.076, 0.981, 12.0], [2.105, 6.207, 7.68], [0.221, 4.381, 12.279], [8.967, 1.576, 5.843], [8.552, 10.314, 12.446], [4.511, 8.769, 7.385], [5.65, 8.714, 9.842], [7.072, 8.589, 7.692], [4.584, 9.181, 5.791], [9.327, 0.695, 10.161], [2.354, 0.588, 11.775], [1.116, 0.447, 8.142], [4.666, 1.748, 12.088], [8.209, 4.13, 6.533], [3.106, 8.949, 5.113], [8.171, 4.893, 12.641], [2.433, 5.925, 12.172], [6.881, 1.472, 10.656], [5.876, 9.865, 12.079], [8.014, 2.541, 6.765], [8.266, 6.064, 8.433], [8.33, 6.439, 12.138], [0.682, 6.831, 7.308], [0.907, 7.991, 6.23], [0.228, 9.441, 11.66], [5.838, 8.388, 11.433], [1.533, 2.036, 8.127], [9.287, 9.849, 11.065], [8.243, 2.182, 8.337], [1.479, 4.947, 9.988], [2.145, 10.183, 7.148], [6.48, 2.259, 6.357], [1.665, 9.818, 11.049], [10.131, 0.107, 7.578], [10.202, 5.732, 6.652], [6.845, 1.427, 13.365], [7.892, 6.78, 5.94], [8.597, 5.654, 6.884], [3.987, 2.076, 7.167], [8.492, 9.428, 5.701], [9.217, 6.271, 10.803], [1.657, 4.614, 11.567], [3.628, 6.438, 9.886], [8.848, 3.253, 10.636], [5.31, 1.259, 6.798], [0.48, 10.253, 5.142], [3.521, 1.91, 9.771], [3.064, 2.584, 8.365], [1.395, 10.257, 9.541], [4.63, 7.507, 12.048], [2.675, 5.5, 9.0], [3.256, 7.074, 11.348], [9.229, 3.729, 12.131], [1.897, 0.053, 21.281], [8.999, 2.854, 21.215], [1.97, 9.164, 25.073], [3.753, 6.622, 19.022], [7.197, 9.279, 21.557], [5.396, 0.103, 21.238], [8.969, 9.164, 25.071], [5.465, 6.681, 22.718], [1.956, 6.698, 22.751], [3.721, 8.838, 26.886], [3.773, 5.282, 23.198], [3.548, 3.896, 19.29], [0.204, 0.034, 23.238], [1.966, 1.191, 24.871], [8.973, 1.445, 22.732], [0.186, 7.823, 23.046], [3.535, 9.384, 19.314], [5.47, 3.912, 25.071], [7.183, 0.035, 23.186], [8.97, 3.916, 25.075], [8.961, 6.676, 22.723], [8.979, 0.043, 21.287], [3.719, 1.145, 26.826], [0.218, 6.397, 26.836], [3.721, 10.277, 25.355], [9.357, 8.919, 18.317], [7.22, 6.396, 26.831], [1.971, 3.916, 25.07], [1.884, 8.083, 21.193], [1.42, 7.681, 14.203], [3.699, 0.033, 23.194], [5.458, 1.447, 22.73], [0.222, 3.586, 26.885], [7.235, 7.804, 22.973], [5.469, 7.691, 26.461], [0.219, 10.279, 25.356], [3.731, 4.031, 21.545], [7.218, 3.586, 26.887], [0.189, 5.287, 23.209], [0.219, 8.839, 26.884], [8.967, 1.192, 24.875], [5.48, 2.83, 21.152], [7.248, 3.99, 21.516], [9.014, 5.348, 21.193], [1.969, 2.83, 21.147], [0.227, 4.021, 21.576], [0.197, 9.285, 21.643], [8.969, 7.692, 26.462], [8.971, 6.443, 24.877], [3.721, 6.396, 26.833], [5.469, 2.44, 26.461], [5.467, 1.191, 24.875], [0.219, 1.146, 26.828], [1.969, 1.438, 22.726], [7.218, 8.837, 26.886], [3.691, 7.801, 22.984], [5.467, 6.439, 24.878], [8.781, 0.748, 15.054], [8.97, 2.44, 26.461], [1.969, 7.693, 26.465], [1.99, 5.304, 21.334], [7.242, 5.268, 23.164], [0.22, 5.031, 25.362], [5.471, 9.162, 25.069], [3.72, 5.029, 25.36], [7.22, 1.144, 26.832], [3.674, 9.262, 21.545], [7.22, 5.028, 25.36], [1.968, 6.443, 24.88], [1.97, 2.44, 26.457], [7.221, 10.278, 25.358], [3.719, 3.586, 26.885], [2.062, 1.938, 15.277], [3.032, 7.996, 18.328], [1.353, 7.672, 18.239], [8.996, 8.071, 21.123], [1.948, 4.249, 17.082], [9.276, 3.551, 17.076], [9.806, 8.253, 15.818], [9.942, 6.548, 19.3], [0.239, 2.551, 23.005], [1.753, 1.911, 18.379], [7.694, 8.612, 18.098], [4.794, 0.912, 19.139], [8.288, 1.318, 18.364], [7.445, 6.912, 18.224], [3.714, 2.569, 22.969], [1.943, 3.572, 18.627], [10.011, 10.496, 16.717], [0.205, 3.264, 15.149], [5.445, 8.111, 21.238], [1.75, 10.065, 16.673], [6.613, 2.799, 16.791], [2.885, 0.53, 15.82], [0.498, 4.26, 19.369], [6.853, 9.43, 19.368], [3.718, 8.147, 16.79], [10.383, 7.19, 14.644], [5.502, 5.317, 21.202], [4.27, 0.919, 16.806], [3.451, 10.198, 14.466], [10.436, 5.616, 15.276], [7.217, 2.558, 22.972], [6.36, 0.723, 15.602], [5.641, 5.487, 18.908], [7.919, 2.906, 17.885], [7.368, 3.92, 19.215], [7.123, 9.227, 16.621]]}, "structure_after_r2SCAN": {"cell_angstrom": [10.5, 10.5, 32.0], "elements": "Si O O O O Si Si O O O Si O Si O O Si Si O Si Si O O O O O O O Si O O Si O O O O O O O Si O Si Si O O Si O Si O O O O Si O O O O Si O O O Si O O Si O O Si O O Si Si Si O O O O Hf O O Hf Hf O O O O O Hf O O O O O Hf O O O Hf O O O O O O Hf O O Hf Hf Hf O O O O O Hf O O Hf Hf Hf O O Hf O O Hf O O O O Hf Hf O O Hf O Hf O Hf Hf O Hf Hf O O Tc O O O O O Na O O Tc Na O O O Tc Na Na O O O Tc O O O Tc O O O O O Na Na Tc O O", "tags": "111110100100100011010101010011010011110010011010100100100001111001011011112111211211121112121122212211112122121221111112222221212122112222122222111111111111111111111111111111111111", "positions_angstrom": [[8.435, 1.0, 13.57], [7.04, 7.353, 11.788], [2.469, 8.447, 11.09], [9.082, 7.196, 13.343], [9.198, 2.398, 13.071], [1.683, 9.349, 5.836], [9.091, 7.129, 9.45], [3.358, 4.165, 8.432], [4.925, 0.256, 5.594], [8.703, 8.643, 10.063], [9.61, 0.079, 6.021], [5.833, 0.377, 8.061], [3.24, 1.879, 11.358], [0.012, 7.313, 8.713], [5.95, 8.423, 5.265], [5.747, 9.278, 8.331], [8.268, 1.893, 9.919], [2.525, 3.267, 11.785], [7.364, 8.308, 6.109], [6.069, 0.957, 12.005], [2.105, 6.207, 7.68], [0.19, 4.35, 12.22], [8.967, 1.576, 5.843], [8.526, 10.278, 12.436], [4.511, 8.769, 7.385], [5.63, 8.708, 9.832], [7.072, 8.589, 7.692], [4.584, 9.181, 5.791], [9.322, 0.688, 10.163], [2.352, 0.58, 11.77], [1.116, 0.447, 8.142], [4.667, 1.738, 12.075], [8.209, 4.13, 6.533], [3.106, 8.949, 5.113], [8.131, 4.858, 12.598], [2.395, 5.924, 12.161], [6.876, 1.45, 10.661], [5.855, 9.842, 12.067], [8.014, 2.541, 6.765], [8.266, 6.064, 8.433], [8.297, 6.413, 12.139], [0.682, 6.831, 7.308], [0.907, 7.991, 6.23], [0.219, 9.435, 11.648], [5.814, 8.368, 11.423], [1.533, 2.036, 8.127], [9.274, 9.839, 11.061], [8.243, 2.182, 8.337], [1.472, 4.946, 9.972], [2.145, 10.183, 7.148], [6.48, 2.259, 6.357], [1.654, 9.815, 11.045], [10.131, 0.107, 7.578], [10.202, 5.732, 6.652], [6.825, 1.353, 13.389], [7.892, 6.78, 5.94], [8.597, 5.654, 6.884], [3.987, 2.076, 7.167], [8.492, 9.428, 5.701], [9.231, 6.299, 10.826], [1.636, 4.602, 11.555], [3.626, 6.431, 9.891], [8.826, 3.248, 10.611], [5.31, 1.259, 6.798], [0.48, 10.253, 5.142], [3.52, 1.899, 9.764], [3.064, 2.584, 8.365], [1.388, 10.256, 9.536], [4.604, 7.498, 12.048], [2.675, 5.5, 9.0], [3.231, 7.066, 11.35], [9.202, 3.701, 12.114], [1.028, -0.887, 21.28], [8.07, 1.93, 21.26], [1.069, 8.244, 25.094], [2.905, 5.603, 18.985], [6.316, 8.376, 21.587], [4.51, -0.851, 21.276], [8.067, 8.244, 25.093], [4.581, 5.764, 22.753], [1.071, 5.769, 22.766], [2.819, 7.917, 26.907], [2.866, 4.377, 23.215], [2.609, 2.806, 19.37], [-0.674, -0.89, 23.235], [1.064, 0.271, 24.893], [8.064, 0.524, 22.772], [-0.711, 6.912, 23.032], [2.66, 8.376, 19.298], [4.568, 2.992, 25.093], [6.283, -0.876, 23.21], [8.069, 2.995, 25.096], [8.066, 5.77, 22.749], [8.08, -0.878, 21.335], [2.818, 0.224, 26.847], [-0.683, 5.477, 26.858], [2.82, 9.356, 25.376], [8.856, 8.708, 18.575], [6.318, 5.475, 26.852], [1.069, 2.995, 25.092], [1.02, 7.14, 21.211], [1.257, 7.707, 14.17], [2.797, -0.886, 23.202], [4.553, 0.517, 22.769], [-0.679, 2.666, 26.906], [6.338, 6.906, 23.0], [4.568, 6.771, 26.483], [-0.683, 9.358, 25.378], [2.838, 3.115, 21.57], [6.317, 2.666, 26.908], [-0.706, 4.386, 23.23], [-0.683, 7.919, 26.906], [8.066, 0.272, 24.896], [4.594, 1.88, 21.163], [6.337, 3.065, 21.563], [8.098, 4.429, 21.234], [1.028, 1.882, 21.138], [-0.698, 3.086, 21.636], [-0.691, 8.359, 21.631], [8.067, 6.772, 26.484], [8.069, 5.523, 24.899], [2.819, 5.475, 26.855], [4.567, 1.52, 26.482], [4.566, 0.27, 24.897], [-0.682, 0.225, 26.849], [1.064, 0.495, 22.741], [6.316, 7.917, 26.907], [2.835, 6.893, 22.973], [4.566, 5.518, 24.899], [8.86, 0.716, 15.042], [8.068, 1.52, 26.482], [1.067, 6.772, 26.487], [1.091, 4.363, 21.351], [6.338, 4.36, 23.189], [-0.682, 4.11, 25.384], [4.569, 8.242, 25.091], [2.819, 4.109, 25.382], [6.319, 0.224, 26.854], [2.789, 8.335, 21.543], [6.319, 4.107, 25.381], [1.067, 5.523, 24.902], [1.068, 1.52, 26.479], [6.319, 9.358, 25.38], [2.818, 2.666, 26.907], [1.889, 1.741, 15.135], [2.082, 6.971, 18.391], [0.388, 6.713, 18.434], [8.082, 7.148, 21.108], [1.004, 3.331, 17.285], [8.408, 3.694, 17.124], [9.725, 7.852, 16.016], [8.984, 5.483, 19.295], [-0.664, 1.627, 23.045], [0.725, 0.905, 18.391], [7.277, 8.246, 18.15], [4.04, 0.375, 19.377], [8.025, 1.12, 18.16], [7.143, 6.529, 18.1], [2.802, 1.653, 22.969], [0.98, 2.536, 18.78], [9.736, 10.175, 16.872], [-0.276, 2.826, 15.372], [4.616, 7.133, 21.156], [1.454, 9.71, 16.132], [6.078, 2.279, 16.622], [2.668, 0.342, 15.746], [-0.499, 3.238, 19.456], [6.168, 8.804, 19.357], [2.549, 7.164, 16.78], [10.327, 7.023, 14.679], [4.596, 4.382, 21.249], [3.62, 0.701, 17.145], [3.773, 10.23, 14.576], [10.542, 5.39, 15.046], [6.299, 1.646, 23.022], [5.965, 0.288, 15.42], [5.167, 5.522, 19.384], [7.272, 2.598, 17.796], [6.478, 3.296, 19.204], [6.852, 8.95, 16.654]]}, "run_times": ["melt and quench of 2 cells with the learned potential PET-MAD, 64 runs (180 atoms): 3,535 to 6,091 s each on 4 vCPUs (AMD EPYC).", "r²SCAN relaxation, 128 runs (180 atoms): 208 to 1,401 s each on 16 vCPUs (AMD EPYC, Intel Xeon).", "HSE06 single point (180 atoms): 2,008 s on 16 vCPUs (AMD EPYC)."]}